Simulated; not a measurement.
{"formula": "MnIr4", "space_group": "I4/m", "property": "plasma frequency and Fermi velocity", "method": {"name": "r²SCAN", "program": "The DFT code and BoltzTraP2 26.3.1", "known_error": "In our tests on 28 metals, its plasma frequencies missed the measured ones by 13% in the median and were mostly too high, most of all in the magnets Fe and FeSn, at 1.7 and 2.6 times the measured."}, "notes": ["BoltzTraP2 interpolated the bands from 3973 irreducible k-points. The sums over the Fermi surface are at 300 K, without spin–orbit coupling. The plasma frequency is Drude's, unscreened. All electrons are taken to have one mean free path λ, which isn't calculated. Correlations that make electrons heavier are left out.", "These are the figures of the magnetic order that is given, and can change much with that order.", "The remaining notes are on the crystal's structure and ground state.", "A non-collinear magnetic order, of which none was calculated, may be lower.", "r²SCAN can give a metal moments that are too large, or that the real one lacks, and can choose the wrong order."], "values": {"plasma_frequency_eV": 3.89, "rms_fermi_velocity_1e5_m_per_s": 3.18, "resistivity_times_mean_free_path_1e-16_ohm_m2": 11.5, "lowest_plasma_frequency_eV": 3.75, "highest_plasma_frequency_eV": 4.14, "resistivity_times_mean_free_path_along_best_axis_1e-16_ohm_m2": 9.68, "resistivity_times_mean_free_path_along_worst_axis_1e-16_ohm_m2": 12.6}, "structure": {"cell": {"a": 6.044, "c": 3.837}, "sites": [["Mn", "2a", 0, 0, 0], ["Ir", "8h", 0.1986, 0.3976, 0]], "relaxed_in": "r²SCAN", "starting_structure": "a calculated one, made by putting other elements into a structure from the Materials Project or the Crystallography Open Database and relaxing it with the learned potential PET-OMat"}, "ground_state": {"method": "r²SCAN", "program": "dft", "energy_above_hull_meV_per_atom": 17, "magnetic_order": "antiferromagnetic"}, "notes_on_the_results": {"notes": ["The plasma frequency is 3.75 eV in the ab plane and 4.14 along c, with a root mean square of 3.89.", "The resistivity times λ is 12.6 × 10⁻¹⁶ Ω m² in the ab plane and 9.68 along c, with a harmonic mean of 11.5."]}, "run_times": {"this_property": ["r²SCAN single point with band energies, 17 runs (10 atoms, 576 k-points, spin-polarised): from 11 s (bands at 80 k-points) to 37 s (bands at 567 k-points) on 16 vCPUs, summing to 7.0 min.", "BoltzTraP2, band interpolation and Boltzmann transport, 4 runs (10 atoms, 16 bands): from 5 s (80 irreducible k-points) to 14 s (1,425 irreducible k-points) on 4 vCPUs (AMD EPYC), summing to 31 s.", "BoltzTraP2, band interpolation and Boltzmann transport (10 atoms, 16 bands, 3,973 irreducible k-points): 80 s on 32 vCPUs (AMD EPYC).", "Together these used 2.6 vCPU-hours."]}}